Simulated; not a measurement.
{"formula": "ThRhSb", "space_group": "F-43m", "property": "Seebeck coefficient against doping and temperature", "of": {"carriers": "electrons"}, "method": {"name": "Boltzmann equation at a constant relaxation time, on HSE06's bands with spin–orbit coupling, as our own script fitted them to its levels and r²SCAN's", "program": "The DFT code and BoltzTraP2 26.3.1", "known_error": "In our tests on 16 doped crystals with gaps under 1 eV in r²SCAN, it missed 66 measured coefficients by 20 μV/K in the median, and nine in ten by under 70."}, "notes": ["BoltzTraP2 interpolated the bands from 189 k-points that symmetry leaves distinct, and misses further points near the edges by about 2 meV.", "In an intermetallic compound of a transition metal, HSE06 can make the gap far too wide.", "Each mass is that of one parabolic band with as many electrons and the same conductivity or Seebeck coefficient. Those are of the electrons alone, and count the undoped crystal's own among them.", "While one sign of carrier conducts, the coefficient depends on how the relaxation time changes with energy, and not on its length. The second set of values has scattering in proportion to the density of states, which in doped crystals missed measurements by more, nearly always falling short, and sometimes had the wrong sign.", "The highest power factor is sought among the dopings of 10¹⁷ to 10²¹ per cm³ that give the coefficient the carriers' own sign, and leave the Fermi level within 0.5 eV of the gap.", "Doping only moves the Fermi level in the static crystal's bands, which is crude at 10²¹ per cm³. Phonon drag and polarons are left out, and whether the crystal can be so doped or so heated isn't calculated.", "The remaining notes are on the crystal's structure and ground state.", "Without spin–orbit coupling, a narrow gap in r²SCAN+rVV10 of a compound of Sb, Te, Hg or Tl can be too wide as well as too narrow."], "caution": "Some of these results are doubtful; see the notes after them.", "structure": {"cell": {"a": 6.679}, "sites": [["Th", "4a", 0, 0, 0], ["Rh", "4c", 0.25, 0.25, 0.25], ["Sb", "4b", 0.5, 0.5, 0.5]], "relaxed_in": "r²SCAN+rVV10", "starting_structure": "a calculated one from the Materials Project"}, "values": {"net_doping_per_cm3": [1e+18, 1e+19, 1e+20, 1e+21], "seebeck_coefficient_microvolt_per_K": {"300 K": [-532, -336, -156, -49], "600 K": [-632, -434, -244, -96], "900 K": [-673, -497, -303, -136]}, "seebeck_coefficient_with_scattering_by_density_of_states_microvolt_per_K": {"300 K": [-475, -280, -106, -3], "600 K": [-565, -367, -177, -32], "900 K": [-590, -422, -228, -66]}, "conductivity_over_relaxation_time_1e18_per_ohm_m_s": {"300 K": [0.082, 0.82, 7.9, 59], "600 K": [0.072, 0.72, 7.0, 55], "900 K": [0.064, 0.62, 6.0, 50]}, "undoped_seebeck_coefficient_microvolt_per_K": {"600 K": -126, "900 K": -107}, "undoped_seebeck_coefficient_with_scattering_by_density_of_states_microvolt_per_K": {"600 K": 283, "900 K": 51}, "undoped_conductivity_over_relaxation_time_1e18_per_ohm_m_s": {"600 K": 0.00016, "900 K": 0.014}, "undoped_carriers_of_each_sign_per_cm3": {"600 K": 1200000000000000.0, "900 K": 1.3e+17}, "fermi_level_above_the_conduction_band_bottom_eV": {"300 K": [-0.1, -0.03, 0.04, 0.21], "600 K": [-0.25, -0.13, 0.0, 0.19], "900 K": [-0.43, -0.26, -0.07, 0.17]}, "conductivity_mass_in_electron_masses": {"300 K": [0.34, 0.34, 0.36, 0.48], "600 K": [0.39, 0.39, 0.4, 0.51], "900 K": [0.46, 0.46, 0.47, 0.56]}, "seebeck_mass_in_electron_masses": {"300 K": [1.4, 1.4, 1.4, 1.7], "600 K": [1.5, 1.5, 1.5, 1.7], "900 K": [1.6, 1.6, 1.6, 1.8]}, "highest_power_factor_over_relaxation_time_1e10_W_per_m_K2_s": {"300 K": 19, "600 K": 54, "900 K": 93}, "doping_at_that_power_factor_per_cm3": {"300 K": 1e+20, "600 K": 5e+20, "900 K": 9e+20}, "seebeck_coefficient_at_that_power_factor_microvolt_per_K": {"300 K": -131, "600 K": -136, "900 K": -145}, "gap_of_these_bands_eV": 1.15}, "ground_state": {"method": "r²SCAN+rVV10", "program": "dft", "energy_above_hull_meV_per_atom": 0, "magnetic_order": "none"}, "notes_on_the_results": {"notes": ["The bands are r²SCAN's, corrected by a fit to HSE06's own levels at 55 k-points. Near the edges the fit misses a point that is left out of it by about 4 meV, on average.", "The bands have a gap of 1.15 eV, against a gap of 0.90 eV in r²SCAN with spin–orbit coupling. HSE06 places f bands only roughly, so these results would be unreliable if the narrow f bands of Th lay near a band edge, which this calculation doesn't tell.", "Within 0.3 eV of their bottom, the conduction bands have minima at a point near k = (0.5, 0, 0) (6 valleys). Here k is in the reciprocal axes of the conventional cell. Valleys with a barrier of under 15 meV between them count as one.", "The undoped crystal's own electrons and holes change the coefficient by 10 μV/K or more up to 10¹⁸ per cm³ at 900 K, and the second set's often at heavier doping and lower temperature too. Those values hang on the gap, and on giving electrons and holes the same relaxation time.", "The undoped values hang on the gap, and the coefficient above all on the assumption that electrons and holes have the same relaxation time. At 600 and 900 K the two sets disagree even in its sign, so the bands alone don't settle it. At 600 K they hold only for a perfect crystal, since a real one's defects can outnumber so few carriers. At 600 K the coefficient can be tens of μV/K off, since the sums count no state over 18 kT from the Fermi level. At 300 K the gap is too wide for the sums to give them."]}, "run_times": {"this_property": ["r²SCAN single point, 2 runs (3 atoms): 4 s (5×5×5 k-mesh) and 6 s (8×8×8 k-mesh) on 4 vCPUs (AMD EPYC).", "r²SCAN single point with band energies, 2 runs (3 atoms, 7×7×7 k-mesh): 6 s (bands at 8 k-points) and 7 s (bands at 72 k-points) on 4 vCPUs (AMD EPYC).", "r²SCAN+SOC single point with band energies, 7 runs (3 atoms, 6×6×6 k-mesh): from 6 s (bands at 11 k-points) to 21 s (bands at 29 k-points) on 4 vCPUs, summing to 1.8 min.", "Gaussian-process model of a hybrid's correction to the bands, 3 runs: 1 to 3 s each on 4 vCPUs (AMD EPYC), summing to 6 s.", "HSE06+SOC single point with band energies, 2 runs (3 atoms, 5×5×5 k-mesh, light settings): 61 s (bands at 20 k-points) and 98 s (bands at 25 k-points) on 16 vCPUs (Intel Xeon).", "BoltzTraP2, band interpolation and Boltzmann transport (3 atoms, 14 bands, 189 irreducible k-points): 27 s on 4 vCPUs (AMD EPYC).", "BoltzTraP2, band interpolation and search for valleys (3 atoms, 14 bands, 189 irreducible k-points): 27 s on 4 vCPUs (AMD EPYC).", "Together these used 55 vCPU-minutes."]}}